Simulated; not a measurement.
{"formula": "Ca6SeS5", "space_group": "C2/m", "property": "electric field gradients and quadrupole couplings", "method": {"name": "r²SCAN", "program": "dft", "known_error": "In our tests on 74 crystals, 83 quadrupole couplings of various elements lay typically 10% from the measured ones, and within 25% four times in five, though small ones can be far off."}, "notes": ["The gradients are for atoms at rest. Vzz is the tensor's principal value of largest size. A coupling is the size of eQVzz/h, for the isotope's tabulated quadrupole moment Q (Stone, IAEA, INDC(NDS)-0833, 2021). A site's number counts its element's sites in the structure's order.", "The remaining notes are on the crystal's structure and ground state.", "The gap in r²SCAN is typically 20 to 30% too narrow, by our tests."], "structure": {"cell": {"a": 7.027, "b": 12.169, "c": 7.025, "beta": 109.48}, "sites": [["Ca", "4i", 0.2548, 0, 0.7464], ["Ca", "8j", 0.2461, 0.3303, 0.7476], ["Se", "2a", 0, 0, 0], ["S", "2d", 0, 0.5, 0.5], ["S", "4g", 0, 0.3334, 0], ["S", "4h", 0, 0.166, 0.5]], "relaxed_in": "r²SCAN", "starting_structure": "a calculated one from the Alexandria database"}, "values": {"sites": {"Ca1": {"Vzz_1e21_V_per_m2": -0.32, "asymmetry": 0.17, "isotope": "43Ca", "quadrupole_coupling_size_MHz": 0.318, "highest_NQR_line_MHz": 0.068}, "Ca2": {"Vzz_1e21_V_per_m2": -0.32, "asymmetry": 0.06, "isotope": "43Ca", "quadrupole_coupling_size_MHz": 0.318, "highest_NQR_line_MHz": 0.068}, "Se": {"Vzz_1e21_V_per_m2": -0.118, "asymmetry": 0.15}, "S1": {"Vzz_1e21_V_per_m2": 0.56, "asymmetry": 0.31, "Vzz_axis": "along b", "isotope": "33S", "quadrupole_coupling_size_MHz": 0.943, "highest_NQR_line_MHz": 0.479}, "S2": {"Vzz_1e21_V_per_m2": 0.35, "asymmetry": 0.01, "Vzz_axis": "at 53° to its shortest bond (to Ca)", "isotope": "33S", "quadrupole_coupling_size_MHz": 0.594, "highest_NQR_line_MHz": 0.297}, "S3": {"Vzz_1e21_V_per_m2": 0.34, "asymmetry": 0.36, "Vzz_axis": "at 69° to its shortest bond (to Ca)", "isotope": "33S", "quadrupole_coupling_size_MHz": 0.574, "highest_NQR_line_MHz": 0.293}}}, "ground_state": {"method": "r²SCAN", "program": "dft", "energy_above_hull_meV_per_atom": 5, "magnetic_order": "none"}, "notes_on_the_results": {"notes": ["By Löwdin's projections, S1's p orbital along the axis of Vzz holds 1.66 electrons, and the two across it 1.66 each on average; S2's p orbital along the axis of Vzz holds 1.66 electrons, and the two across it 1.66 each on average; S3's p orbital along the axis of Vzz holds 1.66 electrons, and the two across it 1.66 each on average. These counts move charge from anions to cations, so they compare only between sites with like neighbours, and to about 0.03 electron. In our tests an imbalance of under 0.2 electron followed the gradient poorly."]}, "run_times": {"this_property": ["r²SCAN single point with electric field gradients (12 atoms, 135 k-points): 16 s on 4 vCPUs (AMD EPYC).", "r²SCAN single point (12 atoms, 135 k-points): 18 s on 4 vCPUs (AMD EPYC).", "Together these used 2.3 vCPU-minutes."]}}